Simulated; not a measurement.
{"formula": "Bi3O4Br", "space_group": "Pnna", "property": "electronic permittivity and Born charges", "method": {"name": "HSE06 perturbation theory, with the ions held, on the structure from r²SCAN", "program": "dft", "known_error": "In our tests of HSE06 on 19 crystals without moments, the electronic permittivity was typically 2% from the measured one, and at worst 35% too low."}, "notes": ["The indices and the reflectance, at normal incidence, hold well below the gap and above the vibrations, and the polarisability is by Clausius and Mossotti's relation. A single permittivity is a mean over directions, and the single index and the reflectance follow from the mean electronic permittivity. The principal indices are listed lowest first, and the birefringence is their spread.", "Tensors have x along a and y in the plane of a and b, and a Born tensor is that of the atom at its site's listed position, with a row for each direction of the field. An element's sites are numbered in the structure's order.", "The structure's stability wasn't tested in HSE06.", "The values leave out spin–orbit coupling.", "The remaining notes are on the crystal's structure and ground state.", "With spin–orbit coupling a gap in r²SCAN is usually too narrow, so it needn't be nearer the real one than the gap without."], "caution": "Some of these results are doubtful; see the notes after them.", "structure": {"cell": {"a": 5.755, "b": 19.218, "c": 5.743}, "sites": [["Bi", "4c", 0.25, 0, 0.2012], ["Bi", "8e", 0.1979, 0.1412, 0.7039], ["O", "8e", 0.0222, 0.59, 0.961], ["O", "8e", 0.0769, 0.0629, 0.9306], ["Br", "4d", 0.2203, 0.25, 0.25]], "relaxed_in": "r²SCAN", "starting_structure": "a measured one from the Crystallography Open Database"}, "values": {"electronic_permittivity": 4.97, "refractive_index": 2.23, "principal_refractive_indices": [2.207, 2.221, 2.258], "birefringence": 0.051, "reflectance_below_the_gap": 0.145, "electronic_polarisability_Å3_per_formula_unit": 21.6, "electronic_permittivity_tensor": [[5.1, 0, 0], [0, 4.87, 0], [0, 0, 4.93]], "born_charges_e": [{"site": "Bi1", "mean": 4.6, "tensor": [[4.95, -0.11, 0], [0, 4.42, 0], [0, 0, 4.42]]}, {"site": "Bi2", "mean": 3.89, "tensor": [[4.15, 0.2, -0.32], [0.27, 3.59, -0.58], [-0.56, -0.26, 3.93]]}, {"site": "O1", "mean": -2.56, "tensor": [[-3.3, -0.3, 1.26], [-0.29, -1.92, 0.11], [0.68, -0.1, -2.47]]}, {"site": "O2", "mean": -2.7, "tensor": [[-2.44, -0.53, -0.66], [-0.68, -2.91, 1.31], [0.03, 1.64, -2.75]]}, {"site": "Br", "mean": -1.85, "tensor": [[-1.77, 0, 0], [0, -1.93, 0.55], [0, 0.49, -1.84]]}]}, "ground_state": {"method": "r²SCAN", "program": "dft", "energy_above_hull_meV_per_atom": 4, "magnetic_order": "none"}, "notes_on_the_results": {"notes": ["Those differ slightly, which adds to the error of any difference between the runs, and can by itself fail a check.", "The field's k-mesh was a little too coarse. So HSE06's response is corrected by two thirds of the change that r²SCAN shows from that mesh to a converged one, since HSE06's electronic permittivity changed by about that share in our tests. Uncorrected, the mean electronic permittivity is 4.94.", "The remaining notes are on the crystal's structure and ground state.", "The ground state's band edges weren't searched for again with spin–orbit coupling, so its gap with that may be too wide.", "Without spin–orbit coupling, a wide gap in r²SCAN of an oxide of Bi is typically within about 10% of the measured edge of absorption."]}, "run_times": {"this_property": ["HSE06 single point (32 atoms, 9 k-points): 32 s on 16 vCPUs (Intel Xeon).", "HSE06 DFPT permittivity and Born charges with their ground state (32 atoms, 9 k-points): 22 min on 32 vCPUs (Intel Xeon).", "r²SCAN DFPT permittivity and Born charges with their ground state (32 atoms, 9 k-points): 3.5 min on 16 vCPUs (Intel Xeon).", "r²SCAN DFPT permittivity and Born charges with their ground state (32 atoms, 16 k-points, further k-points of its own for the field's response): 84 s on 16 vCPUs (Intel Xeon).", "Together these used 13 vCPU-hours."]}}